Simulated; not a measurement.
{"material": "amorphous SiO₂/largely crystalline HfO₂ with an oxide layer of 75% B and 25% Nb", "family": "dipole layers between amorphous silica and largely crystalline hafnia", "design": {"dopant": "Nb", "codopant": "B", "share": 75}, "added_cations_1e14_per_cm2": {"B": 5.44, "Nb": 1.81}, "method": "Learned potentials made this structure. NEP89 quenched the two films, and PET-MAD relaxed them, and then, with every mass set to 25 u, melted the middle of the stack at 5000 K, held it at 3200 K for 4.5 ps, cooled it to 1400 K in 9 ps and then to 100 K, and relaxed it. r²SCAN at 500 eV (PAW, Γ point, dipole correction) then relaxed it for up to 12 steps, towards 0.12 eV/Å. Atoms tagged 0 stayed where the potentials put them, and those tagged 2 moved as one body. The undoped stacks' and crystalline oxides' values were calculated beforehand in the DFT code, with the same PAW files. A threshold shift is the vacuum step of a blank, which is the same stack with a layer of HfO₂, less this stack's.", "check_against_measurements": "This method missed its check: for six elements, differences between mean shifts were 0.32 V off, where 0.25 was allowed and predicting no change gives 0.44. That supports a large change's direction, and not its size. The other quantities are unchecked. No measured shift was compared for B. No measured shift was compared for Nb.", "limits": "There is no silicon channel, gate metal or fixed charge, and the layer was put at the interface by hand. The potentials have no explicit long-range electrostatics. PET-MAD's energies favour large dipoles more than r²SCAN's do, so it probably exaggerates differences between layers. The slab's free faces can set its gap. The melt's height is fixed by an assumed volume for each oxide, which the added thickness mostly repeats.", "note": "This is one small glass. Its step scatters from glass to glass by 0.6 to 1.2 V, depending on the layer, so only the mean of many is a prediction. A state's shares are as the DFT code divides it among the atoms, and another division would give other shares.", "zero_of_the_shifts": "The blank only adds HfO₂ to HfO₂, which should shift nothing, yet its vacuum step lies 0.26 ± 0.05 V from that of the stack with no layer, for an unknown cause. So the zero of these shifts is unsure by about that much, and those from the blank were mostly more negative than the measured ones. This layer's mean shift is negative from the blank and positive from the stack with no layer, so the calculation doesn't show which way it moves a threshold.", "threshold_shift_of_all_cells_V": {"mean": -0.099, "standard_error": 0.079, "cells": 126, "mean_from_the_stack_with_no_layer": 0.168}, "r2SCAN": {"vacuum_step_hafnia_less_silica_eV": -3.549, "slab_gap_eV": 1.321, "highest_filled_state_shares": {"Si": 0.05, "O": 0.95, "Hf": 0.0, "Nb": 0.0, "B": 0.0}, "lowest_empty_state_shares": {"Si": 0.0, "O": 0.39, "Hf": 0.59, "Nb": 0.01, "B": 0.0}, "threshold_shift_V": 2.389, "largest_force_left_eV_per_angstrom": 0.622, "dopants": {"B": {"effective_coordination_number": 2.97, "oxygen_bond_angstrom": 1.369, "share_of_its_oxygens_on_Si": 0.36, "share_of_its_oxygens_on_Hf": 0.36}, "Nb": {"effective_coordination_number": 4.03, "oxygen_bond_angstrom": 1.908, "share_of_its_oxygens_on_Si": 0.0, "share_of_its_oxygens_on_Hf": 0.89}}, "Si_O_Si_bridges": 44, "oxygens_on_one_Si": 9, "O_O_bonds": 0}, "structure_from_the_learned_potentials": {"cell_angstrom": [10.5, 10.5, 29.0], "elements": "Si Si O O Si O Si O Si Si O O O O O O Si O O Si O O Si O O O O O Si O O O O Si O O Si Si O O Si O Si Si O O Si Si O O O O O O Si O O O O O O O Si O O Si O Si Si O O Si O O O O O O Hf O Hf O O O Hf O O O O O O O Hf O O Hf O O O Hf O Hf Hf Hf Hf O Hf O Hf Hf O Hf O O O O O Hf O O Hf Hf O O Hf Hf O O O O O O O O O Hf Hf O O O Hf O Hf Hf Nb O O B B B O O O B Nb O O O O B O O O O O B", "tags": "0101000011100001110111100100111111100110000111000101011000111001111011102221111221112111112212221111212212212112212121122121211112111222112111121111111111111111111111", "positions_angstrom": [[4.026, 0.804, 6.014], [8.381, 2.471, 11.876], [7.85, 9.579, 5.168], [7.667, 6.316, 10.228], [6.425, 9.243, 5.925], [7.815, 1.216, 8.382], [9.622, 6.257, 5.843], [5.628, 2.714, 8.661], [4.864, 7.602, 10.742], [2.828, 2.598, 10.549], [1.12, 5.513, 11.481], [0.784, 2.546, 5.323], [5.471, 4.987, 5.374], [0.204, 5.222, 5.143], [9.85, 6.064, 7.462], [5.542, 7.568, 9.253], [6.632, 1.745, 9.483], [2.042, 9.712, 9.157], [6.724, 6.075, 7.435], [6.509, 6.292, 9.032], [10.423, 4.3, 9.526], [3.41, 3.968, 9.913], [0.423, 4.092, 11.06], [9.876, 7.841, 5.496], [8.093, 5.905, 5.334], [4.696, 9.095, 11.18], [2.8, 4.302, 5.262], [1.184, 4.244, 7.336], [9.929, 8.441, 13.463], [5.804, 0.511, 10.113], [1.45, 6.366, 9.046], [2.158, 1.862, 9.266], [7.911, 2.791, 13.432], [4.69, 3.997, 8.941], [5.685, 5.039, 9.591], [3.598, 0.368, 7.547], [8.024, 10.09, 8.291], [1.883, 6.665, 10.598], [8.993, 8.526, 14.772], [4.524, 2.376, 5.858], [1.084, 0.961, 5.626], [5.212, 10.276, 5.541], [9.383, 9.387, 5.738], [9.214, 10.056, 11.116], [9.614, 3.529, 11.811], [4.111, 1.907, 11.176], [1.238, 4.073, 5.724], [2.177, 0.593, 8.336], [4.113, 4.438, 7.515], [5.371, 0.455, 12.726], [6.049, 7.687, 5.527], [3.486, 6.731, 10.754], [2.629, 0.649, 5.145], [8.386, 9.601, 9.798], [5.686, 0.043, 14.213], [6.734, 9.429, 7.528], [9.28, 9.691, 7.343], [1.032, 0.646, 7.214], [7.359, 2.674, 10.642], [1.552, 2.992, 11.449], [1.365, 8.113, 11.106], [10.432, 10.447, 5.044], [4.257, 4.004, 5.957], [8.683, 0.882, 11.875], [7.663, 5.58, 12.582], [1.684, 9.666, 10.739], [0.25, 10.421, 10.837], [0.467, 5.274, 8.356], [4.563, 0.262, 11.307], [9.113, 8.797, 12.139], [2.818, 10.457, 11.552], [6.55, 6.152, 5.841], [5.408, 9.806, 23.144], [7.874, 8.387, 21.801], [2.859, 9.93, 23.257], [7.252, 0.108, 14.571], [8.572, 0.468, 17.052], [0.156, 1.155, 21.223], [7.935, 4.72, 14.327], [10.382, 9.958, 23.3], [9.71, 1.383, 22.947], [9.826, 5.1, 14.699], [0.06, 8.473, 21.254], [4.909, 2.802, 18.519], [9.477, 4.721, 22.814], [8.674, 2.699, 19.489], [5.899, 6.854, 11.769], [4.174, 4.097, 15.708], [7.5, 5.157, 18.334], [0.102, 4.611, 21.116], [2.97, 6.587, 23.184], [7.898, 4.535, 21.63], [8.184, 1.725, 15.336], [0.474, 3.046, 23.093], [8.343, 6.413, 23.275], [6.63, 9.991, 21.574], [3.899, 0.507, 17.775], [7.269, 3.352, 15.791], [5.254, 4.948, 21.049], [1.638, 6.588, 17.94], [5.438, 1.331, 21.338], [1.91, 0.024, 17.627], [4.113, 8.27, 22.695], [1.803, 3.042, 21.568], [0.795, 3.158, 16.943], [2.626, 8.296, 21.281], [1.515, 9.993, 21.65], [0.663, 10.081, 15.974], [4.165, 1.083, 22.948], [4.319, 2.275, 16.556], [0.671, 6.783, 19.636], [9.535, 8.062, 22.852], [0.283, 6.473, 23.156], [10.385, 9.544, 18.518], [2.704, 4.835, 21.34], [5.485, 7.929, 18.07], [5.691, 1.774, 23.955], [4.025, 1.222, 19.659], [8.442, 6.518, 20.274], [8.561, 2.993, 23.656], [6.839, 6.362, 21.757], [9.118, 4.622, 19.491], [7.949, 0.903, 22.226], [8.147, 9.998, 19.887], [4.233, 4.97, 22.849], [3.944, 4.538, 19.268], [0.303, 7.395, 16.746], [3.43, 6.587, 19.415], [2.377, 10.265, 19.621], [3.389, 3.047, 23.018], [8.209, 7.837, 17.827], [5.09, 9.962, 19.972], [1.614, 5.701, 14.762], [5.462, 6.799, 23.131], [2.643, 1.178, 21.426], [1.596, 6.497, 21.586], [9.512, 8.894, 16.587], [2.359, 1.948, 16.453], [5.921, 4.326, 23.635], [2.774, 2.923, 19.757], [9.236, 0.919, 18.866], [5.338, 7.878, 20.993], [9.192, 8.265, 19.652], [6.75, 2.84, 22.716], [4.135, 8.402, 19.183], [2.445, 4.675, 17.817], [5.08, 1.166, 15.233], [2.677, 6.56, 14.893], [7.099, 6.247, 11.519], [0.314, 5.936, 14.286], [4.918, 9.082, 14.491], [5.001, 5.386, 17.534], [0.078, 6.976, 13.46], [3.596, 8.831, 14.499], [6.746, 6.475, 17.37], [0.579, 1.597, 18.226], [10.366, 4.629, 17.991], [10.031, 2.46, 15.671], [3.456, 6.38, 16.044], [4.14, 5.226, 16.414], [0.686, 9.497, 13.668], [2.713, 9.814, 14.951], [2.657, 8.47, 17.849], [2.994, 7.627, 14.131], [7.044, 6.156, 15.621], [1.346, 9.796, 14.798]]}, "structure_after_r2SCAN": {"cell_angstrom": [10.5, 10.5, 29.0], "elements": "Si Si O O Si O Si O Si Si O O O O O O Si O O Si O O Si O O O O O Si O O O O Si O O Si Si O O Si O Si Si O O Si Si O O O O O O Si O O O O O O O Si O O Si O Si Si O O Si O O O O O O Hf O Hf O O O Hf O O O O O O O Hf O O Hf O O O Hf O Hf Hf Hf Hf O Hf O Hf Hf O Hf O O O O O Hf O O Hf Hf O O Hf Hf O O O O O O O O O Hf Hf O O O Hf O Hf Hf Nb O O B B B O O O B Nb O O O O B O O O O O B", "tags": "0101000011100001110111100100111111100110000111000101011000111001111011102221111221112111112212221111212212212112212121122121211112111222112111121111111111111111111111", "positions_angstrom": [[4.026, 0.804, 6.014], [8.323, 2.552, 11.877], [7.85, 9.579, 5.168], [7.585, 6.498, 10.18], [6.425, 9.243, 5.925], [7.815, 1.216, 8.382], [9.622, 6.257, 5.843], [5.628, 2.714, 8.661], [4.741, 7.682, 10.622], [2.774, 2.631, 10.52], [1.067, 5.547, 11.531], [0.784, 2.546, 5.323], [5.471, 4.987, 5.374], [0.204, 5.222, 5.143], [9.85, 6.064, 7.462], [5.353, 7.503, 9.133], [6.668, 1.786, 9.483], [2.044, 9.802, 9.29], [6.724, 6.075, 7.435], [6.437, 6.317, 8.994], [10.386, 4.33, 9.553], [3.445, 3.975, 9.944], [0.367, 4.136, 11.089], [9.876, 7.841, 5.496], [8.093, 5.905, 5.334], [4.553, 9.219, 10.834], [2.8, 4.302, 5.262], [1.184, 4.244, 7.336], [9.561, 8.378, 13.375], [5.858, 0.659, 10.291], [1.434, 6.364, 9.073], [2.152, 1.907, 9.223], [7.607, 2.946, 13.333], [4.703, 4.002, 8.935], [5.711, 5.028, 9.61], [3.598, 0.368, 7.547], [8.024, 10.09, 8.291], [1.799, 6.706, 10.623], [8.528, 8.415, 14.586], [4.524, 2.376, 5.858], [1.084, 0.961, 5.626], [5.212, 10.276, 5.541], [9.383, 9.387, 5.738], [9.126, 10.125, 11.135], [9.583, 3.59, 11.928], [3.947, 1.854, 11.253], [1.238, 4.073, 5.724], [2.177, 0.593, 8.336], [4.113, 4.438, 7.515], [5.266, 0.283, 12.81], [6.049, 7.687, 5.527], [3.397, 6.795, 10.825], [2.629, 0.649, 5.145], [8.354, 9.662, 9.801], [5.341, 0.056, 14.368], [6.734, 9.429, 7.528], [9.28, 9.691, 7.343], [1.032, 0.646, 7.214], [7.453, 2.779, 10.55], [1.499, 3.026, 11.423], [1.233, 8.133, 11.121], [10.432, 10.447, 5.044], [4.257, 4.004, 5.957], [8.604, 0.95, 11.953], [7.567, 5.811, 12.537], [1.623, 9.698, 10.858], [0.18, 10.459, 10.938], [0.467, 5.274, 8.356], [4.501, 0.277, 11.337], [8.864, 8.788, 12.021], [2.733, 10.348, 11.822], [6.55, 6.152, 5.841], [4.541, 10.067, 22.971], [7.007, 8.648, 21.629], [1.991, 10.191, 23.084], [6.885, -0.095, 14.886], [7.773, 0.888, 17.034], [-0.739, 1.421, 21.025], [7.712, 4.922, 14.249], [9.514, 10.219, 23.127], [8.843, 1.644, 22.774], [9.648, 5.143, 14.898], [-0.826, 8.741, 21.068], [4.069, 2.899, 18.305], [8.61, 4.982, 22.642], [7.913, 3.081, 19.365], [5.823, 7.097, 11.704], [3.592, 4.07, 15.66], [6.941, 5.548, 18.004], [-0.733, 4.87, 20.988], [2.102, 6.848, 23.012], [7.031, 4.796, 21.458], [7.413, 1.984, 15.269], [-0.394, 3.307, 22.921], [7.476, 6.674, 23.102], [5.762, 10.252, 21.401], [3.077, 0.564, 17.646], [6.735, 3.753, 15.599], [4.404, 5.172, 20.892], [0.661, 6.79, 17.778], [4.57, 1.592, 21.166], [1.014, 0.242, 17.484], [3.246, 8.53, 22.523], [0.936, 3.303, 21.395], [0.072, 3.431, 16.671], [1.759, 8.558, 21.108], [0.647, 10.254, 21.478], [-0.15, 10.28, 15.805], [3.298, 1.344, 22.775], [3.602, 2.251, 16.418], [-0.201, 6.947, 19.525], [8.668, 8.323, 22.679], [-0.584, 6.734, 22.983], [9.52, 9.872, 18.351], [1.836, 5.096, 21.168], [4.611, 8.126, 17.849], [4.823, 2.034, 23.783], [3.156, 1.433, 19.496], [7.584, 6.821, 20.085], [7.693, 3.254, 23.483], [5.972, 6.622, 21.585], [8.406, 4.982, 19.31], [7.082, 1.164, 22.054], [7.28, 10.317, 19.736], [3.365, 5.231, 22.677], [3.129, 4.781, 19.029], [-0.745, 7.698, 16.817], [2.598, 6.806, 19.258], [1.469, 10.517, 19.472], [2.522, 3.308, 22.846], [7.239, 8.272, 17.596], [4.21, 10.182, 19.846], [1.3, 6.025, 14.979], [4.594, 7.06, 22.959], [1.776, 1.44, 21.254], [0.729, 6.758, 21.414], [8.524, 9.292, 16.292], [1.61, 2.129, 16.304], [5.054, 4.587, 23.463], [1.98, 3.186, 19.602], [8.491, 1.28, 18.812], [4.456, 8.1, 20.821], [8.291, 8.602, 19.402], [5.883, 3.101, 22.544], [3.297, 8.604, 18.956], [1.73, 4.967, 17.576], [4.977, 1.434, 15.235], [2.426, 6.809, 14.829], [7.016, 6.478, 11.452], [0.035, 6.058, 14.39], [4.299, 9.369, 14.812], [4.412, 5.474, 17.431], [-0.263, 6.919, 13.411], [2.97, 9.193, 14.62], [6.032, 6.748, 17.053], [-0.206, 1.914, 18.057], [9.709, 4.878, 17.848], [9.274, 2.567, 15.544], [3.511, 6.451, 15.549], [3.76, 5.267, 16.201], [0.248, 9.494, 13.617], [2.06, 10.179, 15.034], [1.761, 8.644, 17.669], [2.403, 8.014, 14.208], [6.585, 6.415, 15.379], [0.703, 9.993, 14.753]]}, "run_times": ["melt and quench of 2 cells with the learned potential PET-MAD, 64 runs (166 atoms): 2,622 to 7,358 s each on 4 vCPUs (AMD EPYC, Intel Xeon).", "r²SCAN relaxation, 128 runs (166 atoms): 108 to 1,376 s each on 16 vCPUs (AMD EPYC, Intel Xeon).", "HSE06 single point, 4 runs (166 atoms): 600 to 848 s each on 16 vCPUs (AMD EPYC, Intel Xeon)."]}